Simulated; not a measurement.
{"formula": "C10H24Cl3CuN", "space_group": "P-1", "property": "magnetic ground state among collinear orders", "method": {"name": "r²SCAN+rVV10", "program": "dft", "known_error": "On insulators without a U in our tests, it told rightly whether a magnet has a net moment or is an antiferromagnet in 124 of 135, missed measured ordered moments by 0.4 μB on average, and gave an order to 9 of 22 that really have none. Its competing phases and elements may have used any of our builds. Put on one zero, their energies agreed within 0.13 meV per atom in nine of ten, but about one magnetic run in fifty ended in another state."}, "notes": ["The moments are spins alone, and a site's is that within a sphere whose radius is about 0.4 of its atom's shortest bond.", "A label such as Cl1 counts that element's sites, in the structure's order.", "r²SCAN binds monovalent Cu in halides too weakly against divalent Cu and the metal, by 0.3 to 0.5 eV for each Cu atom in our tests against measurement. So it makes the real CuCl, CuBr and CuI unstable, and halides with less Cu too stable.", "Without a U, the gap in r²SCAN+rVV10 of a compound with moments on an open d shell can be several times too narrow."], "caution": "Some of these results are doubtful; see the notes after them.", "structure": {"cell": {"a": 7.774, "b": 9.926, "c": 10.461, "alpha": 72.33, "beta": 69.12, "gamma": 74.36}, "sites": [["N", "2i", 0.2002, 0.3069, 0.2255], ["H", "2i", -0.0601, 0.164, 0.4697], ["H", "2i", -0.0228, 0.3062, 0.1595], ["H", "2i", 0.075, 0.4659, 0.7613], ["H", "2i", 0.2092, 0.8299, 0.6264], ["H", "2i", 0.13, 0.5663, 0.5845], ["H", "2i", 0.0168, 0.0686, 0.3332], ["H", "2i", 0.1326, 0.32, 0.434], ["H", "2i", 0.2678, 0.5553, 0.6908], ["H", "2i", 0.2127, 0.4115, 0.1703], ["H", "2i", 0.1791, 0.2931, 0.9695], ["H", "2i", 0.3385, 0.4954, 0.2885], ["H", "2i", 0.2498, 0.0555, 0.4262], ["H", "2i", 0.3652, 0.3799, 0.9377], ["H", "2i", 0.2861, 0.1074, 0.1689], ["H", "2i", 0.3471, 0.1224, 0.5168], ["H", "2i", 0.3204, 0.2486, 0.7159], ["H", "2i", 0.4064, 0.8437, 0.109], ["H", "2i", 0.4332, 0.3701, 0.4186], ["H", "2i", 0.4452, 0.8421, 0.3345], ["H", "2i", 0.4685, 0.202, 0.1302], ["H", "2i", 0.5084, 0.3348, 0.6861], ["H", "2i", 0.5277, 0.3538, 0.2415], ["H", "2i", 0.4794, 0.095, 0.3469], ["H", "2i", 0.5926, 0.9298, 0.0785], ["Cu", "2i", 0.0784, 0.835, 0.0895], ["C", "2i", -0.0644, 0.1673, 0.3656], ["C", "2i", -0.0069, 0.3027, 0.26], ["C", "2i", 0.1252, 0.5628, 0.6911], ["C", "2i", 0.2606, 0.2852, 0.3558], ["C", "2i", 0.3214, 0.2752, 0.9762], ["C", "2i", 0.3265, 0.2131, 0.127], ["C", "2i", 0.3388, 0.1296, 0.4128], ["C", "2i", 0.3986, 0.3827, 0.3226], ["C", "2i", 0.4586, 0.2325, 0.7289], ["C", "2i", 0.5479, 0.8255, 0.1174], ["Cl", "2i", 0.064, 0.7465, 0.3119], ["Cl", "2i", 0.1482, 0.9674, 0.8638], ["Cl", "2i", 0.2326, 0.6316, 0.0208]], "relaxed_in": "r²SCAN+rVV10", "starting_structure": "a measured one from the Crystallography Open Database"}, "values": {"magnetic_order": "ferromagnetic", "kind_of_order_is_decided_in_this_method": false, "net_moment_μB_per_formula_unit": 1.0, "magnetisation_T": 0.033, "site_moments_μB": {"Cu": 0.56, "Cl1": 0.1, "Cl2": 0.15, "Cl3": 0.1}, "list_of_orders": [{"order": "spins opposed in none of the Cu–Cu pairs at 3.39 Å, none at 7.50 Å, all at 7.92 Å and all at 9.04 Å", "energy_meV_per_magnetic_atom": 0.0}, {"order": "spins opposed in none of the Cu–Cu pairs at 3.39 Å, all at 7.50 Å, none at 7.92 Å and all at 9.04 Å", "energy_meV_per_magnetic_atom": 0.0}, {"order": "spins opposed in none of the Cu–Cu pairs at 3.39 Å, none at 7.50 Å, all at 7.92 Å and none at 9.04 Å", "energy_meV_per_magnetic_atom": 0.0}, {"order": "spins opposed in none of the Cu–Cu pairs at 3.39 Å, all at 7.50 Å, all at 7.92 Å and all at 9.04 Å", "energy_meV_per_magnetic_atom": 0.0}, {"order": "parallel spins", "energy_meV_per_magnetic_atom": 0}, {"order": "spins opposed in all of the Cu–Cu pairs at 3.39 Å, all at 7.50 Å, all at 7.92 Å and all at 9.04 Å", "energy_meV_per_magnetic_atom": 2.2}]}, "ground_state": {"method": "r²SCAN+rVV10", "program": "dft", "energy_above_hull_meV_per_atom": 57}, "notes_on_the_results": {"notes": ["By their coarse meshes of k-points, the list's energies can be several meV off.", "The crystal's relaxation moved far from the starting structure.", "Its volume ends 10% smaller and its cell's a ends 9% shorter than in the measured structure from which it began. The calculation leaves out thermal and zero-point expansion.", "The magnetic order is undecided, since the lowest states are too close to rank with confidence. One of them has opposed spins and no net moment, and the values are for another.", "This is the lowest state found from 22 collinear starts. The list's distances and energies, per Cu, are from rougher runs with fewer k-points, on the structure relaxed from parallel spins. With the full k-points, and relaxed only where that promised a gain, the best other state lies within 0.1 meV per Cu of it. In the rougher runs, an opposed order at +2.3 meV per Cu has a gap in r²SCAN+rVV10 that is 0.14 eV wider than parallel spins'. The list leaves out further states, from 0.0 up."]}}